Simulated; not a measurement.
{"formula": "V3AuN", "space_group": "Pm-3m", "property": "magnetic moments under pressure", "method": {"name": "r²SCAN, from cells of slightly less and more volume with the shape and atoms relaxed, at 0 K", "program": "dft", "known_error": "In our tests of r²SCAN on three strongly magnetic metals, the net moment's fall with pressure was within 12% of the measured one in two of them, but three times too small in YFe₂, and in 29 crystals whose d ln m/d ln V was 1 or more, another meta-GGA found no magnetic order in half, and typically differed by a factor of two in the rest."}, "notes": ["r²SCAN can give V, Cr or Mn moments that are too large, or that the real metal lacks, and may then make it far too soft. In one test, on ten metals in which a third or more of the atoms were of those elements and had at least 1 μB, three bulk moduli were 24 to 43% below the measured ones, and the rest within 18%.", "The values leave out spin–orbit coupling.", "The remaining notes are on the crystal's structure and ground state.", "r²SCAN can give a metal moments that are too large, or that the real one lacks, and can choose the wrong order."], "caution": "The crystal's structure or ground state is in some doubt; see the notes after the results.", "values": {"log_moment_slope_with_log_volume": 2.35, "hydrostatic_bulk_modulus_GPa": 190}, "structure": {"cell": {"a": 3.994}, "sites": [["V", "3c", 0, 0.5, 0.5], ["Au", "1a", 0, 0, 0], ["N", "1b", 0.5, 0.5, 0.5]], "relaxed_in": "r²SCAN", "starting_structure": "a calculated one from the Alexandria database"}, "ground_state": {"method": "r²SCAN", "program": "dft", "energy_above_hull_meV_per_atom": 0, "magnetic_order": "antiferromagnetic"}, "notes_on_the_results": {"notes": ["With 2% less and more volume (steps of 0.02 in ln V), and the shape and atoms relaxed, in the same magnetic order, the pressure changes by +3.99 and −3.62 GPa, which is a bulk modulus of 190 GPa.", "The integral of the spin density's size, which is 0.93 μB per atom, changes by −4.75% when squeezed and by +4.64% when stretched, so d ln m/d ln V is 2.35.", "The remaining notes are on the crystal's structure and ground state.", "In its magnetic order, a distortion strains the crystal by up to 1.4%, which is averaged out in the structure that is given."]}, "run_times": {"this_property": ["r²SCAN relaxation in a fixed cell, 5 runs (10 atoms, 9×9×9 k-mesh, spin-polarised, 1 step): 7 to 14 s each on 16 vCPUs (AMD EPYC), summing to 57 s."]}}